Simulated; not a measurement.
{"reaction": "[Co(H₂PO₄)(H₂O)₅]⁺ + H₂PO₄⁻ ⇌ [Co(H₂PO₄)₂(H₂O)₄] + H₂O", "what": "Binding of H₂PO₄⁻, to give Co(II) with 2 × phosphate, at a net charge of 0", "ligand": {"name": "phosphate", "as_a_neutral_molecule": "H₃PO₄", "SMILES_without_its_movable_protons,_and_with_its_donors_numbered": "[O-:1]P([O-:2])([O-:3])=[O:4]"}, "about": "An equilibrium in water at 25 °C and infinite dilution, of the sort that decides what wet etches, cleans and polishes dissolve and keep in solution. A complex here has one central atom, and is given in its lowest form found, with whatever number of bound waters that has. Ions and ligands are crossed to fill series, so many of these species would really precipitate, polymerise or react further, or form too slowly to be seen, and none of that is considered.", "series": ["Binding of H₂PO₄⁻, to give M(II) with 2 × phosphate, at a net charge of 0", "Binding of L, with a charge of −1, to give Co(II) with 2 × L, at a net charge of 0", "Binding of H₂PO₄⁻, to give Co(II) with n × phosphate, at a net charge of +2 − n"], "method": {"solvent": "There are two models of the water, both inside a continuum. The fuller one gives each solute 12 explicit outer waters, beyond any that are bound to its centre. The other has no outer waters. The continuum has no hydrogen bonds, and hydrates small or highly charged ions too weakly, so without outer waters a reaction that neutralises charge is often too favourable by many powers of ten.", "structures": "The learned potential OrbMol-v2, with a cheap continuum and corrections from DFT, searched the number of bound waters, the donors, the protons' places, the shape and the conformation. The lowest forms were then relaxed in B3LYP-D4 by PySCF, in C-PCM water with SMD's radii, with def2-SVP on H to F, def2-TZVP on heavier atoms (less the main groups' f functions), and diffuse functions on N, chalcogens and halogens. They were ranked by their free energy in ωB97M-V, the main method, less 8 kJ/mol for each bound water, which is our estimate of its gain from outer waters. The lowest was given outer waters, as were any close second and any likely form with one or two more bound waters, which may last only among outer ones. The lowest of those was then taken, by that method and the potential's vibrations, or by DFT's own where those were in doubt. It's used in every method. The model with no outer waters uses the form from which that cluster was begun, which needn't be its own lowest. Except under its clusters, a species is described below as it is with no outer waters.", "outer_waters": "The learned potential searched about 250 arrangements of the outer waters on that form, and B3LYP-D4 relaxed the whole of the likeliest cluster in which the solute keeps its protons and ligands. Its vibrations are from one-sided differences of DFT's forces, less the potential's estimate of their anharmonic error. A solute X has the chemical potential of X(H₂O)₁₂, less that of (H₂O)₁₂ at a twelfth of the liquid's concentration. One minimum so stands for the liquid's many arrangements. Bound waters may come off as it relaxes, which leaves more than 12 outer ones, and those further ones are subtracted at water's own chemical potential. The solute's conformation isn't searched again among the waters, so it may keep an inner hydrogen bond that they would really open. A free ligand, or an ion with only water's ligands, usually has the mean of two or three independent searches. Any CCSD(T) value with outer waters is ωB97M-V's, plus what CCSD(T) changes in the reaction without them, in which each proton is for this counted as H₃O⁺ less H₂O. There is none if a species has another form among the waters.", "free_energies": "All methods share the terms for nuclear motion: a rigid rotor with B3LYP-D4's unscaled harmonic vibrations, from differences of its forces, with Grimme's free-rotor entropy for modes under about 100 cm⁻¹. Small imaginary wavenumbers, which waters' nearly free turns often give, count as real. The terms include the spin's multiplicity and the symmetry number, which for a complex and its clusters is that of its donors on the nearest ideal polyhedron, halved if it's chiral and its ligand isn't. A linear complex has the whole molecule's, if that is larger. Other forms, conformers and orbital degeneracy aren't counted. Solutes are at 1 mol/L, and water is the pure liquid.", "energies": "Final energies are single points by PySCF, in the def2-TZVPD basis with density fitting, in SMD's continuum of water at 25 °C, with SMD18's radii for Br and I and at least 2 Å for each metal. Elements past Kr have def2's scalar-relativistic core potentials, and there is no other relativity, no spin–orbit coupling and no counterpoise correction. The second continuum is C-PCM, with 1.2 times the van der Waals radii (1.32 Å for H, and at least 2.4 Å for metals) and no surface tensions. The values in a vacuum are on the same structures. There most ions with two or more negative charges don't bind their last electrons, which only the basis holds in. Open shells are unrestricted. Several fillings of the centre's open shell were tried where its levels lie close.", "water": "With outer waters, a water molecule's chemical potential is the step from (H₂O)₁₂ to (H₂O)₁₃, by the means of about 16 searches of each. Without them, it's that of one molecule in the continuum, at 55.34 mol/L.", "properties": "Charges, spins and Wiberg's bond orders are of ωB97M-V's orbitals in SMD, in intrinsic atomic orbitals that are built on the free atoms' Hartree–Fock orbitals. The frontier levels are that calculation's too, where the lowest empty one is often a diffuse state, and the dipole is about the centre of mass.", "tests": "Of 464 species that were searched again with twice the starts, 13 came out over 14 kJ/mol lower with outer waters, which is 2.5 powers of ten in a constant, and 13 as much higher. The largest fall was 25 kJ/mol. Of 925 searches of outer waters on ions that had several, 1 ended over 25 kJ/mol above their middle one, or the lower of two. Such a stray is left out, but wouldn't be noticed in a complex with a ligand, which nearly always has only one. In 189 reactions with no outer waters, ωB97M-V/def2-QZVPPD was 2.9 kJ/mol from the main method on average (4.2% of their free energies' mean size). In 189 reactions with no outer waters, ωB97M-V by Psi4 was 0.9 kJ/mol from the main method on average (1.3% of their free energies' mean size).", "runs": "The runs below include those on rival forms, whose warnings needn't apply to the forms that are used."}, "results": [{"model": "with 12 outer waters", "equation": "[Co(H₂PO₄)(H₂O)₅]⁺ + H₂PO₄⁻ ⇌ [Co(H₂PO₄)₂(H₂O)₄] + H₂O", "known_error": "Against 553 binding constants that were measured, or follow from measured constants, ωB97M-V's values with 12 outer waters were 2.5 powers of ten off on average (50% of their mean size), with a mean error of +1.8. The other methods' average misses were: PBE0-D3(BJ) 3.3, r²SCAN-D4 2.9, CCSD(T) 2.5 (on 131). Between like-charged cases that differ only in the ion or the ligand, the 2741 changes were off by 67% of their measured mean size, and 92% of the 1754 of a power of ten or more had the right sign. Within one oxidation state, the 2708 changes were off by 67% of their measured mean size, and 92% of the 1736 of a power of ten or more had the right sign. The check of ωB97M-V, whose marks were 2 powers of ten, 50% and 85%, was missed. For the 270 with a ligand that we class, like this one, as binding by one donor, the mean error was +0.3, with a standard deviation of 1.9. For the 47 with this case's charges, the mean error was +0.0, with a standard deviation of 2.1. For the 52 with this ion, the mean error was +2.8, with a standard deviation of 2.4. For the 30 with this ligand, the mean error was −0.5, with a standard deviation of 2.0.", "scatter": "Independent searches of one solute's outer waters scatter by about 6 kJ/mol, which here is a standard deviation of about 1.5 in the value.", "log₁₀ K of binding": {"ωB97M-V": 1.5, "PBE0-D3(BJ)": 1.6, "r²SCAN-D4": 0.9}, "agreement": "The 3 methods agree in sign, and span 0.7, or 47% of ωB97M-V's value. They share the structures and the model of the water, whose errors aren't in that spread."}, {"model": "with no outer waters", "equation": "[Co(H₂PO₄)(H₂O)₅]⁺ + H₂PO₄⁻ ⇌ [Co(H₂PO₄)₂(H₂O)₄] + H₂O", "known_error": "Against 553 binding constants that were measured, or follow from measured constants, ωB97M-V's values with no outer waters were 9.3 powers of ten off on average (185% of their mean size), with a mean error of +9.3. The other methods' average misses were: PBE0-D3(BJ) 10.0, r²SCAN-D4 10.1, LC-ωPBE-D3(BJ) 10.4, CCSD(T) 9.1 (on 188). Between like-charged cases that differ only in the ion or the ligand, the 2741 changes were off by 121% of their measured mean size, and 93% of the 1754 of a power of ten or more had the right sign. Within one oxidation state, the 2708 changes were off by 120% of their measured mean size, and 93% of the 1736 of a power of ten or more had the right sign. The check of ωB97M-V, whose marks were 2 powers of ten, 50% and 85%, was missed. For the 270 with a ligand that we class, like this one, as binding by one donor, the mean error was +6.9, with a standard deviation of 5.1. For the 47 with this case's charges, the mean error was +7.4, with a standard deviation of 4.2. For the 52 with this ion, the mean error was +7.8, with a standard deviation of 5.1. For the 30 with this ligand, the mean error was +6.5, with a standard deviation of 3.8.", "log₁₀ K of binding": {"ωB97M-V": 7.4, "PBE0-D3(BJ)": 7.7, "r²SCAN-D4": 8.2, "LC-ωPBE-D3(BJ)": 7.8}, "agreement": "The 4 methods agree in sign, and span 0.8, or 11% of ωB97M-V's value. They share the structures and the model of the water, whose errors aren't in that spread.", "in_another_continuum": {"ωB97M-V in C-PCM": 10.3}}], "free_energy's_parts_kJ_per_mol": {"ωB97M-V energy in a vacuum": -544.6, "ωB97M-V SMD solvation": 472.9, "B3LYP-D4 nuclear motion, with spin and symmetry": 29.2, "total with no outer waters": -42.5, "ωB97M-V change to the model with outer waters": 34.1, "total with 12 outer waters": -8.4}, "species": [{"species": "[Co(H₂PO₄)(H₂O)₅]⁺", "spin": "quartet", "spins_tried": ["quartet"], "ωB97M-V_⟨S²⟩": 3.754, "coordination_number": 6, "shape": "octahedral", "opposite_each_other": ["H₂O and H₂O", "H₂O and H₂O", "H₂O and phosphoryl O of H₂PO₄"], "bonds_to_the_centre": [{"donor": "phosphoryl O of H₂PO₄", "B3LYP-D4_lengths_Å": [2.074], "ωB97M-V_bond_orders": [0.19]}, {"donor": "H₂O", "B3LYP-D4_lengths_Å": [2.119, 2.131, 2.134, 2.141, 2.15], "ωB97M-V_bond_orders": [0.16, 0.15, 0.16, 0.15, 0.15]}], "ωB97M-V_charges_e": {"Co": 1.43, "H₂PO₄": -0.78, "H₂O, on average": 0.07}, "ωB97M-V_spin_on_the_centre": 2.8, "the_ligands'_movable_protons_are_on": {"phosphoryl O": 2}, "most_positive_proton": {"on": "O", "ωB97M-V_charge_e": 0.437, "B3LYP-D4_bond_length_Å": 0.973}, "ωB97M-V_levels_eV": {"highest filled": -10.306, "lowest empty": 0.423}, "ωB97M-V_dipole_D": 18.82, "ωB97M-V_SMD_solvation_energy_kJ_per_mol": -405.3, "B3LYP-D4_zero_point_energy_kJ_per_mol": 424.9, "symmetry_number": 4, "searched": {"relaxations by the learned potential": 880, "constitutions ranked by DFT": 77, "forms that DFT began to relax": 22}, "other_forms": [{"form": "[Co(H₂PO₄)(H₂O)₄]⁺", "spin": "quartet", "shape": "trigonal bipyramidal", "donors": {"phosphoryl O of H₂PO₄": 1, "H₂O": 4}, "the_ligands'_movable_protons_are_on": {"phosphoryl O": 2}, "free_energy_above_it_with_no_outer_waters_kJ_per_mol": {"ωB97M-V": 21.4, "PBE0-D3(BJ)": 17.7, "r²SCAN-D4": 23.3, "LC-ωPBE-D3(BJ)": 16.5}}], "its_clusters_with_outer_waters": [{"hydrogen_bonds_given_to_the_outer_waters": 10, "hydrogen_bonds_taken_from_them": 6, "ωB97M-V_charge_on_them_e": 0.41, "B3LYP-D4_bonds_to_the_centre_Å": {"phosphoryl O of H₂PO₄": [2.086], "H₂O": [2.132, 2.15, 2.154, 2.157, 2.165]}, "ωB97M-V_chemical_potential_less_that_with_no_outer_waters_kJ_per_mol": -37.0}]}, {"species": "H₂PO₄⁻", "spin": "singlet", "the_ligands'_movable_protons_are_on": {"phosphoryl O": 2}, "most_positive_proton": {"on": "O", "ωB97M-V_charge_e": 0.425, "B3LYP-D4_bond_length_Å": 0.972}, "ωB97M-V_most_negative_donor's_charge_e": -1.15, "ωB97M-V_levels_eV": {"highest filled": -10.237, "lowest empty": 0.925}, "ωB97M-V_dipole_D": 7.3, "ωB97M-V_SMD_solvation_energy_kJ_per_mol": -314.3, "B3LYP-D4_zero_point_energy_kJ_per_mol": 95.9, "symmetry_number": 1, "searched": {"relaxations by the learned potential": 176, "constitutions ranked by DFT": 1, "forms that DFT began to relax": 2}, "its_clusters_with_outer_waters": [{"hydrogen_bonds_given_to_the_outer_waters": 2, "hydrogen_bonds_taken_from_them": 7, "ωB97M-V_charge_on_them_e": -0.21, "ωB97M-V_chemical_potential_less_that_with_no_outer_waters_kJ_per_mol": -25.5}, {"hydrogen_bonds_given_to_the_outer_waters": 2, "hydrogen_bonds_taken_from_them": 8, "ωB97M-V_charge_on_them_e": -0.24, "ωB97M-V_chemical_potential_less_that_with_no_outer_waters_kJ_per_mol": -30.9}, {"hydrogen_bonds_given_to_the_outer_waters": 2, "hydrogen_bonds_taken_from_them": 6, "ωB97M-V_charge_on_them_e": -0.21, "ωB97M-V_chemical_potential_less_that_with_no_outer_waters_kJ_per_mol": -27.9}]}, {"species": "[Co(H₂PO₄)₂(H₂O)₄]", "spin": "quartet", "spins_tried": ["quartet"], "ωB97M-V_⟨S²⟩": 3.754, "coordination_number": 6, "shape": "octahedral", "opposite_each_other": ["H₂O and H₂O", "H₂O and phosphoryl O of H₂PO₄", "H₂O and phosphoryl O of H₂PO₄"], "bonds_to_the_centre": [{"donor": "phosphoryl O of H₂PO₄", "B3LYP-D4_lengths_Å": [2.093, 2.113], "ωB97M-V_bond_orders": [0.18, 0.17]}, {"donor": "H₂O", "B3LYP-D4_lengths_Å": [2.13, 2.14, 2.144, 2.158], "ωB97M-V_bond_orders": [0.15, 0.16, 0.15, 0.15]}], "ωB97M-V_charges_e": {"Co": 1.42, "H₂PO₄, on average": -0.82, "H₂O, on average": 0.06}, "ωB97M-V_spin_on_the_centre": 2.8, "the_ligands'_movable_protons_are_on": {"phosphoryl O": 4}, "most_positive_proton": {"on": "O", "ωB97M-V_charge_e": 0.439, "B3LYP-D4_bond_length_Å": 0.973}, "ωB97M-V_levels_eV": {"highest filled": -10.006, "lowest empty": 0.54}, "ωB97M-V_dipole_D": 14.91, "ωB97M-V_SMD_solvation_energy_kJ_per_mol": -215.9, "B3LYP-D4_zero_point_energy_kJ_per_mol": 465.7, "symmetry_number": 2, "searched": {"relaxations by the learned potential": 924, "constitutions ranked by DFT": 85, "forms that DFT began to relax": 13}, "B3LYP-D4_harmonic_wavenumbers_cm⁻¹": "7 58 76 79 93 106 112 125 130 135 142 144 157 166 176 188 195 208 210 255 270 288 302 307 324 361 368 378 389 394 403 404 410 480 484 493 501 509 514 545 548 565 574 698 758 820 839 855 869 886 890 992 1006 1027 1056 1136 1146 1177 1275 1582 1583 1588 1602 3050 3312 3405 3487 3747 3747 3749 3753 3800 3803 3824 3829", "B3LYP-D4_atoms_Å": "Co 0.000 0.000 0.000; O -1.603 -1.044 0.896; P -2.312 -2.225 0.240; O -2.548 -2.097 -1.231; O -3.745 -2.434 0.920; O -1.516 -3.549 0.613; O 0.878 -2.946 1.594; P 0.941 -1.690 2.424; O 1.211 -0.413 1.656; O -0.398 -1.506 3.279; O 2.045 -1.922 3.545; O 1.482 1.219 -0.925; O -1.229 0.218 -1.739; O 0.890 -1.741 -0.912; O -0.673 1.793 0.963; H 0.352 -2.186 -1.586; H -1.162 1.621 1.785; H 1.511 2.138 -0.614; H -0.748 0.265 -2.580; H 1.004 -2.390 -0.180; H 1.433 1.275 -1.893; H -1.766 -0.616 -1.768; H -3.716 -2.574 1.882; H -1.120 -1.266 2.646; H -1.268 2.340 0.425; H -0.606 -3.381 1.007; H 2.250 -1.141 4.087", "its_clusters_with_outer_waters": [{"hydrogen_bonds_given_to_the_outer_waters": 8, "hydrogen_bonds_taken_from_them": 7, "ωB97M-V_charge_on_them_e": 0.23, "B3LYP-D4_bonds_to_the_centre_Å": {"phosphoryl O of H₂PO₄": [2.079, 2.164], "H₂O": [2.126, 2.13, 2.16, 2.172]}, "ωB97M-V_chemical_potential_less_that_with_no_outer_waters_kJ_per_mol": -40.0}], "the_first_cluster's_B3LYP-D4_atoms_Å": "Co 0.000 0.000 0.000; O -1.374 -1.379 0.944; P -2.007 -2.601 0.270; O -2.594 -2.338 -1.092; O -3.159 -3.152 1.194; O -0.910 -3.741 0.188; O 1.441 -2.993 1.158; P 1.461 -1.819 2.101; O 1.450 -0.457 1.417; O 0.166 -1.879 3.056; O 2.663 -1.924 3.097; O 1.199 1.486 -1.010; O -1.551 0.347 -1.411; O 0.940 -1.452 -1.244; O -0.729 1.544 1.341; H 0.378 -1.873 -1.947; H -0.672 1.247 2.292; H 1.222 2.318 -0.482; H -1.180 0.632 -2.282; H 1.241 -2.173 -0.658; H 2.150 1.200 -1.047; H -2.019 -0.500 -1.555; H -3.021 -3.027 2.196; H -0.628 -1.763 2.466; H -1.683 1.672 1.186; H -0.013 -3.496 0.577; H 2.913 -1.054 3.596; O 3.849 0.926 -0.828; H 3.803 1.147 0.132; H 4.063 -0.019 -0.856; O -2.895 -2.776 3.748; H -1.982 -2.943 4.030; H -3.044 -1.811 3.913; O -3.456 0.447 1.381; H -4.101 0.149 0.701; H -2.710 -0.183 1.261; O -0.644 0.687 3.909; H -0.269 -0.204 3.747; H -1.597 0.510 4.094; O 3.173 1.552 1.808; H 2.520 0.816 1.681; H 2.639 2.358 1.650; O -0.714 -2.593 -3.060; H -0.927 -1.979 -3.779; H -1.486 -2.548 -2.444; O -4.852 -0.691 -0.778; H -4.121 -1.328 -0.950; H -5.618 -1.243 -0.559; O -0.047 1.277 -3.464; H 0.524 1.516 -2.698; H -0.302 2.120 -3.868; O -3.300 -0.076 4.021; H -4.005 0.257 4.597; H -3.551 0.172 3.093; O 1.203 3.434 0.942; H 0.978 4.375 0.907; H 0.384 2.959 1.212; O 3.339 0.253 4.266; H 3.378 0.873 3.502; H 2.613 0.607 4.841; O 1.278 1.229 5.798; H 1.371 2.181 5.954; H 0.509 1.140 5.185"}], "run_times": ["a search by a learned potential (OrbMol-v2, with a cheap continuum), with single points by B3LYP-D4 in C-PCM water in PySCF, 3 runs (26 to 27 atoms): 479 to 1,168 s each on 16 vCPUs (AMD EPYC, Intel Xeon).", "relaxation of the likeliest forms by B3LYP-D4 in C-PCM water, in PySCF, 5 runs (23 to 30 atoms): 744 to 3,255 s each on 16 vCPUs (AMD EPYC, Intel Xeon).", "a search by a learned potential (OrbMol-v2, with a cheap continuum), with single points and forces by B3LYP-D4 in C-PCM water in PySCF, 4 runs (23 to 30 atoms): 696 to 2,376 s each on 16 vCPUs (AMD EPYC).", "relaxation of the likeliest forms by B3LYP-D4 in C-PCM water, in PySCF (20 atoms): 1,047 s on 8 vCPUs (Intel Xeon).", "a search by a learned potential (OrbMol-v2, with a cheap continuum), with single points by B3LYP-D4 in C-PCM water in PySCF, 2 runs (3 to 7 atoms): 18 to 44 s each on 8 vCPUs (AMD EPYC).", "relaxation of the likeliest forms by B3LYP-D4 in C-PCM water, in PySCF, 2 runs (3 to 7 atoms): 17 to 50 s each on 4 vCPUs (AMD EPYC).", "vibrations by B3LYP-D4 in C-PCM water, in PySCF, 2 runs (3 to 7 atoms): 5 to 67 s each on 4 vCPUs (AMD EPYC).", "def2-TZVPD single points in PySCF, in four functionals in SMD water, and in ωB97M-V also in C-PCM and a vacuum, 10 runs (3 to 23 atoms): 11 to 1,215 s each on 4 vCPUs (AMD EPYC, Intel Xeon).", "vibrations by B3LYP-D4 in C-PCM water, in PySCF, 2 runs (20 to 23 atoms): 577 to 1,014 s each on 16 vCPUs (AMD EPYC).", "a search of outer waters by a learned potential (OrbMol-v2, with a cheap continuum), 5 runs (43 to 63 atoms): 651 to 1,904 s each on 32 vCPUs (AMD EPYC).", "relaxation with outer waters by B3LYP-D4 in C-PCM water, in PySCF, 2 runs (59 to 63 atoms): 2,391 to 2,739 s each on 32 vCPUs (AMD EPYC).", "vibrations with outer waters by B3LYP-D4 in C-PCM water, in PySCF, 15 runs (43 to 63 atoms): 1,238 to 3,305 s each on 32 vCPUs (AMD EPYC, Intel Xeon).", "def2-TZVPD single points in PySCF, in three functionals in SMD water, 2 runs (59 to 63 atoms): 1,558 to 2,034 s each on 32 vCPUs (Intel Xeon).", "relaxation with outer waters by B3LYP-D4 in C-PCM water, in PySCF, 3 runs (43 atoms): 320 to 361 s each on 16 vCPUs (AMD EPYC, Intel Xeon).", "def2-TZVPD single points in PySCF, in three functionals in SMD water, 3 runs (43 atoms): 411 to 801 s each on 16 vCPUs (AMD EPYC).", "def2-TZVPD single points in PySCF, in four functionals in SMD water, and in ωB97M-V also in C-PCM and a vacuum, 3 runs (27 atoms): 1,029 to 1,316 s each on 8 vCPUs (AMD EPYC).", "vibrations by B3LYP-D4 in C-PCM water, in PySCF (27 atoms): 1,448 s on 32 vCPUs (AMD EPYC)."]}